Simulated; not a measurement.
{"formula": "YMgPtAg", "space_group": "F-43m", "property": "relaxed structure and formation energy", "method": {"name": "r²SCAN", "program": "our DFT code", "known_error": "On alloys and other crystals with few anions or none in our tests, it missed measured formation enthalpies by 0.05 eV per atom and volumes by 1.5% on average. Its competing phases and elements may have used any of our builds. Put on one zero, their energies agreed within 0.13 meV per atom in nine of ten, but about one magnetic run in fifty ended in another state."}, "notes": ["A learned potential took the relaxation's first steps, and DFT finished it. No distortion of lower symmetry was looked for, except any that an order of spins or orbitals brings, so the crystal may be unstable against one.", "The values with spin–orbit coupling rest on a further run, with no atom moved. All the others leave it out. In our tests on six compounds, our DFT code and VASP differed by 0.01 eV per atom on average in the coupling's effect on the formation energy.", "The hull is built from a list of measured and predicted phases of these elements, in the same method. Most of those were relaxed by a learned potential and then loosely by DFT, which in a few left the potential's cell as it was.", "In our tests the cohesive energies of 22 transition metals missed by 0.4 eV per atom on average, and a compound carries its elements' errors in proportion.", "The states at the Fermi level are averaged over about 0.1 eV.", "The formation energy is relative to hcp Y (ferromagnetic in r²SCAN, unlike the real metal; the moments lower that metal by about 40 meV per Y atom), hcp Mg, fcc Pt and fcc Ag.", "Our list of phases has no other structure of this formula, so none was compared."], "structure": {"cell": {"a": 6.808}, "sites": [["Y", "4a", 0, 0, 0], ["Mg", "4b", 0.5, 0.5, 0.5], ["Pt", "4c", 0.25, 0.25, 0.25], ["Ag", "4d", 0.75, 0.75, 0.75]], "relaxed_in": "r²SCAN", "before_relaxation": {"source": "a calculated one from the Alexandria database", "space_group": "F-43m", "cell": {"a": 6.853}, "sites": [["Y", "4a", 0, 0, 0], ["Mg", "4b", 0.5, 0.5, 0.5], ["Pt", "4c", 0.25, 0.25, 0.25], ["Ag", "4d", 0.75, 0.75, 0.75]]}}, "values": {"formation_energy_eV_per_atom": -0.699, "energy_above_hull_meV_per_atom": 82, "cohesive_energy_eV_per_atom": 4.29, "band_gap_eV": 0.0, "states_at_fermi_level_per_eV_per_atom": 0.6, "unenhanced_sommerfeld_coefficient_mJ_per_K2_per_mol_of_atoms": 1.42, "density_g_per_cm3": 8.76, "volume_Å3_per_atom": 19.72, "magnetic_order": "none", "formation_energy_with_spin_orbit_eV_per_atom": -0.684, "band_gap_with_spin_orbit_eV": 0.0, "states_at_fermi_level_with_spin_orbit_per_eV_per_atom": 0.55, "dimensions_of_bonding": 3, "is_polar": false, "nearest_neighbours_Å": {"Mg–Pt": 2.95, "Y–Ag": 2.95, "Y–Pt": 2.95}, "neighbours": {"Y": "4 Pt at 2.95 Å, 4 Ag at 2.95 Å and 6 Mg at 3.40 Å", "Mg": "4 Pt at 2.95 Å, 4 Ag at 2.95 Å and 6 Y at 3.40 Å", "Pt": "4 Y at 2.95 Å, 4 Mg at 2.95 Å and 6 Ag at 3.40 Å", "Ag": "4 Y at 2.95 Å, 4 Mg at 2.95 Å and 6 Pt at 3.40 Å"}, "lowest_mixture_of_other_formulas": [{"formula": "MgAg", "space_group": "Pm-3m", "share_of_atoms": 0.5, "formation_energy_eV_per_atom": -0.211, "structure_is_from": "the Materials Project"}, {"formula": "YPt", "space_group": "Pnma", "share_of_atoms": 0.5, "formation_energy_eV_per_atom": -1.351, "structure_is_from": "the Materials Project"}], "energy_above_that_mixture_meV_per_atom": 82}, "notes_on_the_results": {"notes": ["No lower state came from starting with parallel or opposed spins."]}, "run_times": {"relaxation_and_ground_state": ["The learned potential PET-MAD, first guess at the structure, which DFT may not use (4 atoms): 13 s on 4 vCPUs (AMD EPYC).", "Our DFT code, r²SCAN single point, 8 runs: from 4 s (4 atoms, 432 k-points, light settings) to 16 s (8 atoms, 256 k-points, spin-polarised, light settings) on 4 vCPUs (AMD EPYC), summing to 64 s.", "Our DFT code, r²SCAN relaxation, 2 runs (4 atoms, 4 steps): 8 s (8×8×8 k-mesh) and 16 s (14×14×14 k-mesh) on 4 vCPUs (AMD EPYC).", "Our DFT code, r²SCAN single point with band energies (4 atoms, 8×8×8 k-mesh, bands at 108 k-points): 9 s on 4 vCPUs (AMD EPYC).", "Our DFT code, r²SCAN single point with density of states (4 atoms, 12×12×12 k-mesh): 11 s on 4 vCPUs (AMD EPYC).", "Our DFT code, r²SCAN+SOC single point with density of states (4 atoms, 12×12×12 k-mesh): 8 s on 16 vCPUs (AMD EPYC).", "Together these used 10 vCPU-minutes."]}}